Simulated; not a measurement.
{"formula": "AuAlTe2", "space_group": "P-1", "property": "spin–orbit splittings at the band edges", "method": {"name": "r²SCAN with spin–orbit coupling", "program": "dft", "known_error": "In our tests on 11 semiconductors with no atom heavier than tellurium, r²SCAN's split-off energies were typically 5% under the measured ones (in Carrier and Wei, arXiv:cond-mat/0403409), while its gaps are usually too narrow, and its spin splittings have had only one test against measurement (Sakano et al., arXiv:1205.3005)."}, "notes": ["The bands, and so the gap, were made self-consistent with spin–orbit coupling, with no atom moved.", "The crystal has an inversion, which with time reversal keeps every level twofold, so no band's spins are split.", "The remaining notes are on the crystal's structure and ground state.", "Without spin–orbit coupling, a narrow gap in r²SCAN+rVV10 of a compound of Sb, Te, Hg or Tl can be too wide as well as too narrow.", "With spin–orbit coupling a gap in r²SCAN+rVV10 is usually too narrow, so it needn't be nearer the real one than the gap without."], "caution": "Some of these results are doubtful; see the notes after them.", "structure": {"cell": {"a": 5.397, "b": 6.569, "c": 6.543, "alpha": 86.3, "beta": 88.56, "gamma": 89.97}, "sites": [["Au", "2i", 0.0019, 0.2695, 0.4997], ["Al", "2i", 0.5, 0.2484, 0.4999], ["Te", "2i", 0.2717, 0.0163, 0.2367], ["Te", "2i", 0.2868, 0.4828, 0.7766]], "relaxed_in": "r²SCAN+rVV10", "starting_structure": "a calculated one from the Alexandria database"}, "values": {"r²SCAN_gap_without_the_coupling_eV": 1.22, "r²SCAN_gap_with_the_coupling_eV": 1.07, "valence_top_at": "Γ", "conduction_bottom_at": "Γ", "valence_spin_splitting_meV": 0, "valence_spin_splitting_coefficient_α_eV_Å": 0, "conduction_spin_splitting_meV": 0, "conduction_spin_splitting_coefficient_α_eV_Å": 0}, "ground_state": {"method": "r²SCAN+rVV10", "program": "dft", "energy_above_hull_meV_per_atom": 68, "magnetic_order": "none"}, "notes_on_the_results": {"notes": ["Without the coupling, the valence edge at Γ has three levels within 561 meV. With it, the second pair of levels there lies 212 meV lower than the first, and the third 917 meV lower. The closest fit to one threefold level has a split-off energy of 665 meV. That doesn't count as a value, since levels so far apart may be unrelated, and fit by chance.", "Without the coupling, the conduction edge isn't a threefold level that lies clear of the other bands, so it gets no split-off energy.", "The remaining notes are on the crystal's structure and ground state.", "Another structure of this formula, one from OQMD in space group Ibam, lies 61 meV per atom below the crystal."]}, "run_times": {"this_property": ["r²SCAN single point (8 atoms, 48 k-points): 12 s on 4 vCPUs (Intel Xeon).", "r²SCAN single point (8 atoms, 180 k-points): 11 s on 16 vCPUs (Intel Xeon).", "r²SCAN single point with band energies (8 atoms, 48 k-points, bands at 152 k-points): 9 s on 16 vCPUs (Intel Xeon).", "r²SCAN single point with band energies (8 atoms, 48 k-points, bands at 29 k-points): 17 s on 4 vCPUs (Intel Xeon).", "r²SCAN+SOC single point with band energies (8 atoms, 48 k-points, with a search for the band edges over many further k-points): 29 s on 16 vCPUs (Intel Xeon).", "Together these used 15 vCPU-minutes."]}}